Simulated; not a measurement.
{"formula": "Mg2HgCdSe4", "space_group": "I-42m", "property": "point defect", "of": {"defect": "Mg on Cd's site"}, "method": {"name": "r²SCAN+rVV10 supercell at one k-point, searched from several starting structures in PBEsol, corrected for its size, and set against HSE06's band edges", "program": "VASP 6.6.1, with our DFT code for the band edges and the permittivity, and pydefect 0.10.1 for the correction"}, "notes": ["Charges from +2 to −2 were calculated, in a supercell of 48 atoms whose images lie 11.3 Å apart. There, at one mean-value k-point, away from Γ, VASP relaxed 16 defect structures with PBEsol, and then, with r²SCAN+rVV10, the best at each charge that the defect held. A relaxation stops, often at its first step in the second functional, once it is predicted to gain under 4 meV more in the first or 8 meV in the second, and that gain is counted. One that runs out of steps may have up to 50 meV left. The size correction (after Kumagai and Oba) uses a static permittivity of 9.5 to 10.3 by axis.", "An electron that might trap itself beside it wasn't sought. Only the nearest neighbours are listed, so longer bonds may be left out.", "The remaining notes are on the crystal's structure and ground state.", "The gap in r²SCAN+rVV10 is typically 20 to 30% too narrow, by our tests.", "With spin–orbit coupling a gap in r²SCAN+rVV10 is usually too narrow, so it needn't be nearer the real one than the gap without."], "structure": {"cell": {"a": 6.047, "c": 11.946}, "sites": [["Mg", "4d", 0, 0.5, 0.25], ["Hg", "2a", 0, 0, 0], ["Cd", "2b", 0, 0, 0.5], ["Se", "8i", 0.2481, 0.2481, 0.3686]], "relaxed_in": "r²SCAN+rVV10", "starting_structure": "a calculated one from the Alexandria database"}, "values": {"host_band_gap_eV": 1.98, "stable_charges": [0], "transition_levels": [], "formation_energy_with_fermi_level_at_valence_band_top_eV": {"+2": 0.4, "0": 0.02}, "formation_energy_with_fermi_level_in_mid_gap_eV": 0.02, "growth_for_these_energies": {"favours_the_defect": "most", "chemical_potentials_from_elements_at_0_K_eV": {"Mg": -2.44, "Cd": -0.95}, "in_equilibrium_with": ["the phases into which the crystal would decompose, in its place", "solid CdSe from the Materials Project", "solid MgSe from the Materials Project"]}}, "ground_state": {"method": "r²SCAN+rVV10", "program": "our DFT code", "energy_above_hull_meV_per_atom": 26, "magnetic_order": "none"}, "notes_on_the_results": {"notes": ["Aligned by the mean electrostatic potential, HSE06's valence-band top lies 0.29 eV below r²SCAN+rVV10's, and its conduction-band bottom 0.20 eV above r²SCAN+rVV10's, whose gap is 1.49 eV with the supercell's settings. These values leave out spin–orbit coupling, which narrows the ground state's gap by 0.11 eV. Unless it is said below, a deep level stays put while those edges move, so its depth changes by that edge's shift.", "The defect is neutral at every Fermi level, with no level in the gap. No positive state was found to be stable in the gap (though the crossing (+2/0) lies only 0.19 eV inside the valence band).", "At a charge of 0, it has 4 Se at 2.56 Å, where Cd had 4 Se at 2.64 Å.", "At a charge of +2 it or the atoms near it can rearrange, but the best such structure that was found misses being stable by 0.38 eV where it comes nearest: it has 4 Se at 2.47 to 2.62 Å, where Cd had 4 Se at 2.64 Å, and lies 0.5 Å off the site, and 2 Se atoms have moved 0.9 Å off their sites, and two Se have formed a bond of 2.44 Å.", "These energies put the crystal 26 meV per atom above its competing phases of other formulas, which is within the functional's error, so it is taken as level with them, which narrows the chemical potentials' range or fixes them."], "on_the_method": {"known_error": "This sort of defect wasn't checked systematically, but donors' levels deeper than 0.1 eV were 0.4 eV from measured ones on average, and anion vacancies' 0.6 eV; formation energies were 0.5 eV off for Schottky and Frenkel pairs, nearly all in halides, and a like calculation of neutral oxygen vacancies was 0.8 eV off."}}, "run_times": {"this_property": ["Our DFT code, r²SCAN single point, 2 runs (8 atoms): 9 s (75 k-points) and 14 s (200 k-points) on 4 vCPUs (AMD EPYC).", "Our DFT code, r²SCAN single point with band energies, 2 runs (8 atoms, 75 k-points): 8 s (bands at 3 k-points) and 26 s (bands at 49 k-points) on 4 vCPUs (AMD EPYC).", "Our DFT code, HSE06 single point with band energies (8 atoms, 75 k-points, bands at 1 k-point): 48 s on 16 vCPUs (AMD EPYC).", "Our DFT code, r²SCAN single point with band energies (8 atoms, 5×5×5 k-mesh, bands at 4 k-points): 7 s on 4 vCPUs (Intel Xeon 6975P-C).", "Our DFT code, r²SCAN DFPT Γ-point phonons, permittivity and Born charges with their ground state (8 atoms, 75 k-points, 7×7×7 k-mesh for the density and further k-points of its own for the field's response): 2.9 min on 4 vCPUs (Intel Xeon Platinum 8488C).", "pydefect, finite-size charge corrections, 15 runs: 2 to 4 s each on 4 vCPUs (AMD EPYC), summing to 36 s.", "Its runs, timed or not, include those on the perfect crystal, and any on an element, but not those behind its hull of competing phases."]}}